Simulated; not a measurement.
{"formula": "Sr9Sn3N2", "space_group": "P-3m1", "property": "magnetic ground state among collinear orders", "method": {"name": "r²SCAN", "program": "dft", "known_error": "On metals with no moment on V to Ni or in an f shell in our tests, it told rightly whether a magnet has a net moment or is an antiferromagnet in 4 of 7, gave moments to 7 of 18 that have no magnetic order, and made weak magnets' moments several times too large. Its competing phases and elements may have used any of our builds. Put on one zero, their energies agreed within 0.13 meV per atom in nine of ten, but about one magnetic run in fifty ended in another state."}, "notes": ["The values with spin–orbit coupling rest on a further run, with no atom moved and the spins started along c. All the others leave it out.", "The polarisation is averaged over about 0.1 eV."], "caution": "Some of these results are doubtful; see the notes after them.", "values": {"magnetic_order": "ferromagnetic", "kind_of_order_is_decided_in_this_method": true, "net_moment_μB_per_formula_unit": 0.83, "magnetisation_T": 0.022, "spin_polarisation_at_fermi_level_percent": 25, "with_spin_orbit": {"net_spin_moment_μB_per_formula_unit": 0.84}, "without_it_on_the_same_k_points": {"net_spin_moment_μB_per_formula_unit": 0.77}, "list_of_orders": [{"order": "parallel spins", "energy_meV_per_magnetic_atom": 0}, {"order": "no moments", "energy_meV_per_magnetic_atom": 24}]}, "structure": {"cell": {"a": 7.44, "c": 9.137}, "sites": [["Sr", "3e", 0.5, 0, 0], ["Sr", "6i", 0.1746, 0.8254, 0.322], ["Sn", "1a", 0, 0, 0], ["Sn", "2d", "1/3", "2/3", 0.6626], ["N", "2d", "1/3", "2/3", 0.1708]], "relaxed_in": "r²SCAN", "starting_structure": "a calculated one from the Alexandria database"}, "ground_state": {"method": "r²SCAN", "program": "dft", "energy_above_hull_meV_per_atom": 0}, "notes_on_the_results": {"notes": ["By their coarse meshes of k-points, the list's energies can be several meV off.", "The moment lies between the atoms. DFT often gives a metal weak moments that the real one lacks, so this one's may not be real.", "This is the lowest state found from seven collinear starts. The list's distances and energies, per magnetic atom, are from rougher runs with fewer k-points, on the structure relaxed from parallel spins. With the two compared states relaxed and with the full k-points, the best other state lies 21 meV per magnetic atom higher. Most of the moment lies outside the spheres of the atoms that count as magnetic, so these energies aren't couplings between those atoms' spins. The atoms that count as magnetic here are 2/3 of the Sr and all of the N."]}}